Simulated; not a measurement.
{"formula": "AgAu4Zn3", "space_group": "I4/mmm", "property": "optical response and colour of a metal", "method": {"name": "r²SCAN", "program": "dft", "known_error": "In our tests on 21 metals, its reflectance near 633 nm missed the measured one by 4 percentage points in the median, but by 19 to 28 in copper, TiN and AuAl₂, and in an earlier test by 38 in VN."}, "notes": ["The spectrum is that of independent particles, without local fields or spin–orbit coupling. The free electrons' damping isn't calculated, but taken as 0.1 eV. The transitions between bands are smeared by 0.1 eV, and their lifetimes, which would smooth peaks and dips, are left out.", "A reflectance is a flat surface's at normal incidence, and the colour is that of its mirror reflection in daylight. They and ε are means over polarisations. The film is free-standing and has that mean ε, and the sunlight is AM1.5G. The sphere is far smaller than the wavelength, and a value for a range is a mean over photon energy.", "r²SCAN puts the filled d bands of Au too high, so any transitions from them begin too low, in a true metal by some tenths of an eV.", "The lowest plasmon is taken as the first energy at which ε₁ rises through zero with an ε₂ under 2, or under 5 if that zero is sharp."], "values": {"unscreened_plasma_energy_of_free_electrons_eV": 7.96, "least_unscreened_plasma_energy_over_polarisations_eV": 6.86, "polarisation_of_plasmon_and_onset": "across c", "lowest_plasmon_eV": null, "interband_onset_eV": null, "reflectance_percent": {"450 nm": 67, "550 nm": 75, "633 nm": 81, "650 nm": 82}, "permittivity_at_633_nm": {"ε1": -16, "ε2": 9.1}, "interband_ε2": {"0.5 eV": 108, "0.75 eV": 72, "1 eV": 19, "1.25 eV": 9.6, "1.5 eV": 7.5, "2 eV": 8.3, "3 eV": 6.6, "5 eV": 4.0}, "plasmonic_quality_−ε1/ε2_at_633_nm": 1.8, "colour_CIELAB": {"L*": 89, "a*": 2, "b*": 6, "C*": 6}, "sunlight_absorbed_by_an_opaque_piece_percent": 17, "daylight_through_a_10_nm_film_percent": 34, "width_of_hyperbolic_range_eV": 0.0, "absorption_of_a_small_sphere_in_water_um2_per_um3": {"400 to 700 nm": 21, "700 to 1350 nm": 1.2}, "mean_interband_ε2_from_800_to_2500_nm": 41}, "structure": {"cell": {"a": 4.212, "c": 14.52}, "sites": [["Ag", "2a", 0, 0, 0], ["Au", "8g", 0, 0.5, 0.1317], ["Zn", "2b", 0, 0, 0.5], ["Zn", "4e", 0, 0, 0.2482]], "relaxed_in": "r²SCAN", "starting_structure": "a calculated one from the Alexandria database"}, "ground_state": {"method": "r²SCAN", "program": "dft", "energy_above_hull_meV_per_atom": 16, "magnetic_order": "none"}, "notes_on_the_results": {"notes": ["The free electrons' plasma energy is 7.96 eV (8.5 across c and 6.9 along c). The plasmon is given for light polarised across c, where the crystal conducts best. That polarisation's ε₁ first rises through zero at 6.19 eV, but with an ε₂ of 3.7 that is too damped to count as a plasmon. With such a loss a zero counts only if its width is under a fifth of its energy, and this one's width is 4.84 eV. That polarisation has no plasmon up to 23 eV.", "For light polarised across c, the ε₂ of the transitions between bands is already over 1 at 0.3 eV, the lowest energy that is looked at, so no onset is given.", "At 633 nm, depending on the polarisation, it reflects 82% across c and 78% along c, a contrast of 4 points.", "The absorption of a small sphere of it in water has no strong, clear peak between 0.5 and 5 eV, but rises to 99 μm² per μm³ by 5 eV. The sphere's plasmon needs ε₁ near −3.5 and a small ε₂.", "From 6.19 eV to 6.51 eV, ε₁ is negative for one polarisation and positive for another, and that is the widest of several such stretches. But to count as hyperbolic it has to be larger in size than ε₂ in both, and no such range is 0.05 eV wide. Within that stretch it comes nearest at 6.32 eV, where ε is 0.13 + 3.8i across c and −0.13 + 3.7i along c."]}, "run_times": {"this_property": ["r²SCAN single point with independent-particle optics (8 atoms, 512 k-points, 108 bands, k·p interpolation between the k-points): 71 s on 4 vCPUs (AMD EPYC)."]}}